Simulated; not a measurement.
{"formula": "LaAgSnSe3", "space_group": "P2_1/m", "property": "band gap", "method": {"name": "HSE06, without phonons or spin–orbit coupling, but for the values that name the coupling", "program": "dft", "known_error": "In our tests on 80 compounds of Cu or Ag, HSE06 missed the measured gap by 0.35 eV on average, and was usually too narrow."}, "notes": ["The change that spin–orbit coupling makes to the gap is from HSE06 made self-consistent with it.", "Coordinates of k are in the reciprocal axes of the conventional cell."], "structure": {"cell": {"a": 8.651, "b": 4.12, "c": 9.221, "beta": 102.32}, "sites": [["Ag", "2e", 0.0921, 0.25, 0.0822], ["La", "2e", 0.1768, 0.25, 0.7271], ["Sn", "2e", 0.663, 0.25, 0.6589], ["Se", "2e", 0.0909, 0.25, 0.3749], ["Se", "2e", 0.5882, 0.25, 0.3481], ["Se", "2e", 0.7578, 0.25, 0.0211]], "relaxed_in": "r²SCAN+rVV10", "starting_structure": "a calculated one from the Alexandria database"}, "values": {"band_gap_eV": 1.64, "gap_type": "indirect", "valence_top_at": "zone-boundary point k = (0.5, 0, −0.5)", "conduction_bottom_at": "Γ", "least_direct_gap_eV": 1.82, "least_direct_gap_at": "zone-boundary point k = (0.5, 0, −0.5)", "band_gap_with_spin_orbit_eV": 1.62, "least_direct_gap_with_spin_orbit_eV": 1.79}, "ground_state": {"method": "r²SCAN+rVV10", "program": "dft", "energy_above_hull_meV_per_atom": 82, "band_gap_eV": 1.37, "band_gap_with_spin_orbit_eV": 1.35, "magnetic_order": "none"}, "run_times": {"this_property": ["HSE06 single point with band energies, 2 runs (12 atoms): 14 s (12 k-points, bands at 2 k-points) and 51 s (48 k-points, bands at 5 k-points) on 16 vCPUs (AMD EPYC).", "HSE06+SOC single point with band energies (12 atoms, 12 k-points, bands at 2 k-points): 1.9 min on 32 vCPUs (Intel Xeon).", "Together these used 80 vCPU-minutes."]}}